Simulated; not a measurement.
{"formula": "La12Fe6Ge", "space_group": "Im-3", "property": "magnetic moments under pressure", "method": {"name": "r²SCAN, from cells of slightly less and more volume with the shape and atoms relaxed, at 0 K", "program": "dft", "known_error": "In our tests of r²SCAN on three strongly magnetic metals, the net moment's fall with pressure was within 12% of the measured one in two of them, but three times too small in YFe₂, and in 29 crystals whose d ln m/d ln V was 1 or more, another meta-GGA found no magnetic order in half, and typically differed by a factor of two in the rest."}, "notes": ["The remaining notes are on the crystal's structure and ground state.", "r²SCAN puts the magnetic metals Cr, Fe and Co too low in energy beside many of their compounds, so one that has been made can seem unstable, most of all where that element is among its competing phases.", "A non-collinear magnetic order, of which none was calculated, may be lower.", "r²SCAN can give a metal moments that are too large, or that the real one lacks, and can choose the wrong order."], "caution": "The crystal's structure or ground state is in some doubt; see the notes after the results.", "structure": {"cell": {"a": 10.233}, "sites": [["La", "24g", 0, 0.1936, 0.2962], ["Fe", "12e", 0.1084, 0, 0.5], ["Ge", "2a", 0, 0, 0]], "relaxed_in": "r²SCAN", "starting_structure": "a guess, made by putting other elements into a known structure and scaling its cell"}, "values": {"log_moment_slope_with_log_volume": 0.77, "hydrostatic_bulk_modulus_GPa": 35.8}, "ground_state": {"method": "r²SCAN", "program": "dft", "energy_above_hull_meV_per_atom": 191, "magnetic_order": "antiferromagnetic"}, "notes_on_the_results": {"notes": ["With 2% less and more volume (steps of 0.02 in ln V), and the shape and atoms relaxed, in the same magnetic order, the pressure changes by +0.74 and −0.69 GPa, which is a bulk modulus of 35.8 GPa.", "The integral of the spin density's size, which is 1.14 μB per atom, changes by −1.53% when squeezed and by +1.55% when stretched, so d ln m/d ln V is 0.77.", "The remaining notes are on the crystal's structure and ground state.", "In its magnetic order, a distortion strains the crystal by up to 1.9% and shifts atoms by up to 0.10 Å, which is averaged out in the structure that is given."]}, "run_times": {"this_property": ["r²SCAN relaxation in a fixed cell, 8 runs (38 atoms, 96 k-points, spin-polarised): from 3.0 min to 13 min (both of those: 4 steps) on 16 vCPUs, summing to 58 min."]}}